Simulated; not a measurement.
{"formula": "Ni2Zn3", "space_group": "P4/mmm", "property": "orbital make-up of the electronic states", "method": {"name": "r²SCAN, with Löwdin's projections of the states", "program": "our DFT code", "known_error": "In our tests on 61 crystals, our DFT code and VASP agreed within 0.05 eV on a centre and 1 point on a share nine times in ten, but another choice of orbitals often changes a share by 10 to 60% of itself, and typically moves a centre by 0.1 eV, or by 0.3 for an early metal's d and 0.7 for a metal's p."}, "notes": ["Our DFT code projects the states on free atoms' orbitals, made orthogonal by Löwdin's method, and our own script averages over energy, so counts and shares are approximate.", "A shell's centre is the mean energy of the middle 80% of its filled states, over all its element's atoms, and its marks are the means around their 10% and 90% points. Its count includes its share of the bonds, so a formally empty shell has one too.", "In our tests against measurement (in arXiv:1505.05245 and arXiv:2007.11150), r²SCAN put the d states of Zn and Cd 1.6 to 3.2 eV too high.", "Energies are from the Fermi level, and states are counted down to −12 eV, or −17 for Zn 3d. A shell may have gaps between its marks, so its centre is a mean and needn't be a level. Weight in a distant band can pull a mark far out, and the centre too.", "Densities of states are of both spins, and are converged to about 5%, except beside narrow peaks and in dips. Those at the Fermi level are averaged over about 0.1 eV, so beside a steep edge they take in its tail.", "The rest of the states lies in shells that aren't named, such as most elements' outer s, or in no orbital, as between the atoms. Most metals' empty p shells aren't projected on, so their neighbours' counts and shares take in part of that weight."], "caution": "The crystal's structure or ground state is in some doubt; see the notes after the results.", "values": {"filled_shells": {"Ni 3d": {"electrons_per_atom": 9.1, "centre_eV": -1.82, "lower_mark_eV": -3.4, "upper_mark_eV": -0.9}, "Zn 3d": {"electrons_per_atom": 10.0, "centre_eV": -7.62, "lower_mark_eV": -8.3, "upper_mark_eV": -7.0}}, "states_at_the_fermi_level_per_eV_per_atom": 0.42, "mean_states_per_eV_per_atom_in_ranges_from_the_fermi_level": {"−1.5 to 0 eV": 1.05, "−0.3 to 0 eV": 0.42, "0 to 0.3 eV": 0.4, "0 to 1.5 eV": 0.31}, "shares_at_the_fermi_level_percent": {"Ni 3d": 59, "Zn 3d": 1, "the rest": 39}, "states_at_the_fermi_level_per_eV_per_atom_of_its_element": {"Ni 3d": 0.62, "Zn 3d": 0.008}}, "structure": {"cell": {"a": 2.875, "c": 14.571}, "sites": [["Ni", "2g", 0, 0, 0.2116], ["Ni", "2g", 0, 0, 0.4042], ["Zn", "1a", 0, 0, 0], ["Zn", "1d", 0.5, 0.5, 0.5], ["Zn", "2h", 0.5, 0.5, 0.1151], ["Zn", "2h", 0.5, 0.5, 0.3075]], "relaxed_in": "r²SCAN", "starting_structure": "a calculated one from the Alexandria database"}, "ground_state": {"method": "r²SCAN", "program": "our DFT code", "energy_above_hull_meV_per_atom": 39, "magnetic_order": "none"}, "notes_on_the_results": {"notes": ["Within 1.5 eV of the Fermi level the density of states, per eV and atom and averaged over about 0.1 eV, is highest (2.99) at −1.20 eV. It stays above half of that from −1.93 to −1.07 eV, which reaches beyond those 1.5 eV. Within 1.5 eV of the Fermi level it is lowest (0.22) at the upper end of that range.", "The remaining notes are on the crystal's structure and ground state.", "Started from a learned potential's guess instead, DFT relaxes the crystal into another form, with space group P4/mmm and 12.09 Å³ per atom, which is 6 meV per atom lower, and which the energy above the hull doesn't count."]}, "run_times": {"this_property": ["Our DFT code, r²SCAN single point with density of states (10 atoms, 432 k-points, 2,645-point k-mesh for the density of states): 19 s on 16 vCPUs (Intel Xeon)."]}}